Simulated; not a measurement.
{"material": "amorphous Ga₀.₉Nb₀.₁O₁.₆ on Si", "family": "amorphous insulators on silicon, germanium and other cubic channels", "design": {"channel": "Si", "host": "Ga", "guest": "Nb", "share": 0.1, "nitrogen": 0}, "what": "band alignment of amorphous Ga₀.₉Nb₀.₁O₁.₆ and Si(001), as the mean of 10 stacks", "method": "A stack is periodic, with two abrupt interfaces on Si(001), and has no native oxide, interlayer, hydrogen or fixed charge. The insulator has just enough extra anions to take the electrons of the faces' cut bonds. The insulator was melted and quenched between the faces by the learned potential PET-MAD, with every mass set to 25 u, under restraints that keep the channel whole, its back bonds free of anions, the anions apart and the film unpolarised. Then r²SCAN relaxed it for up to about eight steps at one k-point, with the channel's inner planes held, and lined up the two sides by the potentials at their atoms. The insulator's edges are medians over 6 cells of the glass alone, which PET-MAD quenched and r²SCAN relaxed. They are from PBE0 with 1/ε∞ of exact exchange, in one snapshot of PET-MAD's zero-point and 300 K vibrations. The channel's edges are HSE06's at r²SCAN's lattice, with the valence edge raised as spin–orbit coupling raises r²SCAN's. The code is our DFT code, but for the channel's lattice and spin–orbit shift and the glass's ε∞, which are VASP's. The optical permittivity is from r²SCAN in VASP.", "check_against_measurements": {"summary": "This method failed its check, against internal photoemission from one group on 12 channels and photoemission from seven groups on silicon. Between channels, a change in the insulator's conduction edge over the channel's valence edge was 0.68 eV off (root mean square), where 0.5 was allowed and predicting no change gives 0.70. A change of insulator was 0.69 eV off for electrons, against 0.64, and 0.87 for holes, against 0.92. Without silica, both were about twice as far off as predicting no change. Against internal photoemission, the conduction edges of insulators other than silica lay 0.5 eV too low on silicon, on average, and 0.5 eV too high on germanium. Barriers for holes were 0.7 eV too high on average, and Al₂O₃'s and HfO₂'s on silicon 0.9 to 2.3 eV too high. Nine of the alloy channels weren't compared, SiGe among them. The channel's gap, which the barrier for electrons subtracts, is unchecked, as are the density, the permittivity and the bonds.", "properties": {}}, "caveats": ["The potential feels no long-range field, and it sets where the ions near the interface end up, and so the interface's dipole. Melting eight pairs again in r²SCAN moved their mean barriers by up to 0.7 eV, and the standard errors leave that out.", "A stack has a gap if r²SCAN gives it over 0.3 eV at its one k-point. The others are averaged in, and the mean is unsound if they are the majority.", "By our own rule, a cell is partly crystallised if its cations' strongest Bragg peak is over half a perfect crystal's. Glassy ones have 0.15 to 0.4 of it, and some lie between.", "The hybrid's gaps of these glasses can miss those of real films by about 2 eV either way. Silica's is 9.9 eV against a measured 8.9 (Afanas'ev and Stesmans, 2000)."], "percent_of_stacks_with_a_gap": 10.0, "channel_gap_ev": 1.117, "values": {"electron_barrier_ev": null, "hole_barrier_ev": null, "insulator_gap_ev": 5.134, "density_g_cm3": 4.768, "optical_permittivity": 3.404}, "standard_errors_of_sampling": {"electron_barrier_ev": 0.053, "hole_barrier_ev": 0.055, "insulator_gap_ev": 0.051, "density_g_cm3": 0.035, "optical_permittivity": 0.038}, "standard_deviation_between_stacks_ev": 0.114, "with_the_glass_edges_from": {"r2scan": {"electron_barrier_ev": null, "hole_barrier_ev": null}, "hse06": {"electron_barrier_ev": null, "hole_barrier_ev": null}, "dielectric_dependent_pbe0_at_rest": {"electron_barrier_ev": null, "hole_barrier_ev": null}}, "partly_crystallised_but_counted_with_the_rest": {"stacks": "0 of 10", "cells_of_the_glass": "0 of 6"}, "definitions": "The barrier for holes is the channel's valence edge less the insulator's, and that for electrons is the insulator's conduction edge less the channel's. By our own rule, the glass's valence edge passes over one filled level for every 20 anions, which in oxides usually puts it 0.2 to 0.7 eV under the highest, and with nitrogen can put it further. Its conduction edge passes over up to as many empty levels that are spread over fewer than ten atoms.", "notes_on_the_results": {"why_null": "Most of this design's stacks have no gap, so charge can cross their interfaces and pin the line-up. The mean barriers are left null, as are those of each stack with no gap."}, "run_times": ["r²SCAN and HSE06 on the channel's crystal in our DFT code (8 atoms): 26 s on 16 vCPUs (Intel Xeon).", "melt, quench and vibrations of the glass with PET-MAD, 6 runs (120 atoms): 2,551 to 3,313 s each on 4 vCPUs (AMD EPYC).", "r²SCAN relaxation of the glass in our DFT code, 6 runs (120 atoms): 232 to 789 s each on 16 vCPUs (AMD EPYC, Intel Xeon).", "levels of the glass in our DFT code, once with HSE06 and twice with dielectric-dependent PBE0, 6 runs (120 atoms): 422 to 808 s each on 16 vCPUs (AMD EPYC, Intel Xeon).", "melt and quench of the insulator on the channel with PET-MAD, 10 runs (234 atoms): 780 to 1,515 s each on 16 vCPUs (AMD EPYC, Intel Xeon).", "r²SCAN relaxation of the stack in our DFT code, 10 runs (234 atoms): 126 to 270 s each on 16 vCPUs (AMD EPYC, Intel Xeon)."]}